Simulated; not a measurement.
{"layers_of": "CH3C", "formula": "C2H3", "series": "Only the coverage changes.", "face": "Ru(0001)", "about": "Part of a network of reactions for the thermal atomic layer deposition of Ru on itself. The slab was cut from the crystal at rev-vdW-DF2's lattice (a = 2.711, c = 4.276 Å), and is 6.4 Å thick, with its lowest 50% of atoms held. In rev-vdW-DF2's tests of this slab with Cl, CO and an adatom, a finer k-mesh than the energies' moved an energy of adsorption by up to 0.01 eV (0.5%), a wider cell (where the site was the same) by 0.01 eV (0.6%), and more held layers by 0.07 eV (3.3%), where the percentages are of those energies' mean size.", "method": "Plane-wave PAW DFT in our DFT code. rev-vdW-DF2 made the structures and vibrations, from starts that learned potentials proposed, and r²SCAN+rVV10, optB88-vdW and RPBE are single points on those structures. optB88-vdW is close kin to rev-vdW-DF2, so their agreement shows little. RPBE has no dispersion, so it binds large fragments too weakly, to the slab and to each other. A star marks what is adsorbed. Energies are electronic, with no zero-point energy unless they say so. PET-MAD ran with D3 dispersion. The slab is Ru64, with its lowest 32 atoms held, in a cell of 1.02 nm² by 25 Å, with a dipole correction. Its k-mesh is 2×2 shifted for structures and 3×3 shifted for energies, which are extrapolated from a Gaussian smearing of 0.2 eV. Each energy had a search for lower electronic states. rev-vdW-DF2's also tested for a magnet, and the other methods have spin only where it found one. Each layer is the lowest that was found with every copy whole and touching the slab, and with no atom of the slab over about 1.8 Å from its site. It has to repeat with the cell, so an order that doesn't fit is missed. Copies may not come within bonding distance, of about 1.25 single bonds, except by metal, Si or B atoms, or as bare P. Nothing here tests a layer against breaking up, or against a compound of the film.", "known_errors": ["Against 9 binding energies of H, O and small molecules on Ru, Rh and Ir, derived from measurements, the mean absolute error was 0.33 eV (29% of the mean size) in rev-vdW-DF2, 0.49 (43%) in r²SCAN+rVV10, 0.33 (29%) in optB88-vdW and 0.29 (25%) in RPBE. In rev-vdW-DF2, all of them were too strong. RPBE's error is mostly that of NH₃ and two alkanes, which it binds too weakly or not at all. In rev-vdW-DF2, 7 differences between them of over 0.2 eV (0.61 on average) were 25% off, and 100% had the right sign. So rev-vdW-DF2 missed our pass mark (0.2 eV and 25%, with differences under 50% off and 85% right in sign). Trends between faces are barely tested. No measured case had a halogen, a precursor or a large ligand, or was on Mo or a compound.", "Against the 7 densest layers seen in vacuum on Ru and Rh, the mean absolute error was 0.10 of a layer (17% of the mean size) in rev-vdW-DF2, 0.14 (23%) in r²SCAN+rVV10, 0.10 (17%) in optB88-vdW and 0.08 (14%) in RPBE. Ours end where one more molecule binds by under 30 kT, partly at assumed temperatures, and Cl's and Br's were 56% and 31% too dense in rev-vdW-DF2, though slow sticking may limit the measured ones. Against 2 measured falls of binding with coverage on Ru, the mean absolute error was 0.18 eV (41% of the mean size) in rev-vdW-DF2, 0.15 (34%) in r²SCAN+rVV10, 0.18 (40%) in optB88-vdW and 0.07 (16%) in RPBE. So rev-vdW-DF2 met our pass mark (20% in the layers, and 0.2 eV and 50% in the falls). No measured case was of a large ligand, or on Mo or a compound.", "For 42 random fragments and faces, a search twice as long from another seed differed by 0.010 eV a copy on average over 216 counts (4% of their mean change with coverage), and 0.24 at worst, where no atom of the slab had moved by over 0.8 Å. Where one had, it was 0.037 eV a copy on average over 69 counts (11% of their mean change with coverage), and 0.23 at worst.", "In 54 random cases with no spin in the narrower cells, VASP's r²SCAN+rVV10 gave the changes in a copy's mean energy with coverage within 0.011 eV of this program's on average (2.4% of their mean size), and 0.05 eV at worst."], "search": "At each count the learned potential PET-MAD began 64 to 112 relaxations, of ordered and random arrangements and of changes to the lowest. Another learned potential also ranked the lowest, with short anneals. DFT relaxed up to 4 of each count, and a lower one may exist.", "reaction": "2 CH4(g) → CH3C* + 2.5 H2(g)", "how_to_read": "A further copy's energy is the mean for those added since the row before. Structures have z from the clean slab's highest atom, and leave out H. Distances between copies leave out H. Only the last listed copy vibrates, with everything else still, and it needn't be a typical one.", "clean_face_in_rev-vdW-DF2": {"sides_Å": [[10.84, 0.0], [-5.42, 9.39]], "repeats_of_its_smallest_cell": 16, "work_function_eV": 5.3, "highest_atoms_Å": "Ru 0.01 1.56 -2.06; Ru -1.35 3.91 -2.06; Ru -2.70 6.26 -2.06; Ru -4.06 8.60 -2.06; Ru 2.72 1.56 -2.06; Ru 1.36 3.91 -2.06; Ru 0.01 6.26 -2.06; Ru -1.35 8.60 -2.06; Ru 5.43 1.56 -2.06; Ru 4.07 3.91 -2.06; Ru 2.72 6.26 -2.06; Ru 1.36 8.60 -2.06; Ru 8.14 1.56 -2.06; Ru 6.78 3.91 -2.06; Ru 5.43 6.26 -2.06; Ru 4.07 8.60 -2.06; Ru 1.36 0.78 0.00; Ru 0.00 3.13 0.00; Ru -1.35 5.48 0.00; Ru -2.71 7.82 0.00; Ru 4.07 0.78 0.00; Ru 2.71 3.13 0.00; Ru 1.36 5.48 0.00; Ru 0.00 7.82 0.00; Ru 6.78 0.78 0.00; Ru 5.42 3.13 0.00; Ru 4.07 5.48 0.00; Ru 2.71 7.82 0.00; Ru 9.49 0.78 0.00; Ru 8.13 3.13 0.00; Ru 6.78 5.48 0.00; Ru 5.42 7.82 0.00"}, "layers": [{"copies": 1, "per_nm²": 1.0, "each_further_copy_eV": {"rev-vdW-DF2": 0.8, "r²SCAN+rVV10": 0.89, "optB88-vdW": 0.83, "RPBE": 1.51, "range": "0.71 eV, 70% of their mean size (0.09 eV without RPBE)", "signs": "agree"}, "in_rev-vdW-DF2": {"copies_by_their_bonds": {"C to 3 Ru": 1}, "bonds_to_the_slab_Å": {"C–Ru": "2.02 to 2.03"}, "mean_bader_charge_e": -0.41, "work_function_eV": 4.95, "largest_move_of_a_slab_atom_Å": 0.11, "the_last_copy's_wavenumbers_cm-1": "61 138 141 373 406 409 948 950 1050 1323 1399 1400 2912 2979 2980", "structure_Å": "C 6.78 3.91 1.26; C 6.77 3.92 2.76"}}, {"copies": 3, "per_nm²": 2.9, "each_further_copy_eV": {"rev-vdW-DF2": 0.85, "r²SCAN+rVV10": 0.96, "optB88-vdW": 0.88, "RPBE": 1.58, "range": "0.73 eV, 68% of their mean size (0.11 eV without RPBE)", "signs": "agree"}, "mean_of_all_copies_eV": {"rev-vdW-DF2": 0.83, "r²SCAN+rVV10": 0.94, "optB88-vdW": 0.87, "RPBE": 1.55}, "in_rev-vdW-DF2": {"copies_by_their_bonds": {"C to 3 Ru": 3}, "bonds_to_the_slab_Å": {"C–Ru": "2.01 to 2.03"}, "to_the_nearest_other_copy_Å": "4.73", "mean_bader_charge_e": -0.43, "work_function_eV": 4.42, "largest_move_of_a_slab_atom_Å": 0.11, "the_last_copy's_wavenumbers_cm-1": "81 139 143 377 405 410 949 950 1061 1319 1400 1400 2906 2969 2974", "structure_Å": "C -2.72 6.27 1.27; C -2.73 6.28 2.77; C 8.13 1.54 1.28; C 8.12 1.54 2.78; C 1.38 3.92 1.27; C 1.38 3.92 2.78"}}, {"copies": 4, "per_nm²": 3.9, "each_further_copy_eV": {"rev-vdW-DF2": 0.94, "r²SCAN+rVV10": 1.07, "optB88-vdW": 0.96, "RPBE": 1.67, "range": "0.73 eV, 63% of their mean size (0.13 eV without RPBE)", "signs": "agree"}, "mean_of_all_copies_eV": {"rev-vdW-DF2": 0.86, "r²SCAN+rVV10": 0.97, "optB88-vdW": 0.89, "RPBE": 1.58}, "in_rev-vdW-DF2": {"copies_by_their_bonds": {"C to 3 Ru": 4}, "bonds_to_the_slab_Å": {"C–Ru": "2.02 to 2.03"}, "to_the_nearest_other_copy_Å": "4.69", "mean_bader_charge_e": -0.44, "work_function_eV": 4.21, "largest_move_of_a_slab_atom_Å": 0.11, "the_last_copy's_wavenumbers_cm-1": "81 136 142 379 395 403 947 950 1064 1317 1399 1401 2903 2967 2968", "structure_Å": "C 6.77 3.92 1.29; C 6.79 3.91 2.79; C 2.71 6.26 1.29; C 2.72 6.25 2.79; C -1.36 8.61 1.29; C -1.34 8.60 2.79; C 0.00 1.57 1.29; C 0.01 1.56 2.79"}}, {"copies": 6, "per_nm²": 5.9, "each_further_copy_eV": {"rev-vdW-DF2": 1.04, "r²SCAN+rVV10": 1.22, "optB88-vdW": 1.06, "RPBE": 1.91, "range": "0.87 eV, 67% of their mean size (0.18 eV without RPBE)", "signs": "agree"}, "mean_of_all_copies_eV": {"rev-vdW-DF2": 0.92, "r²SCAN+rVV10": 1.05, "optB88-vdW": 0.95, "RPBE": 1.69}, "in_rev-vdW-DF2": {"copies_by_their_bonds": {"C to 3 Ru": 6}, "bonds_to_the_slab_Å": {"C–Ru": "2.02 to 2.06"}, "to_the_nearest_other_copy_Å": "3.16 to 3.17", "mean_bader_charge_e": -0.42, "work_function_eV": 3.98, "largest_move_of_a_slab_atom_Å": 0.15, "the_last_copy's_wavenumbers_cm-1": "139 168 202 377 383 411 939 957 1084 1314 1397 1405 2899 2959 2977", "structure_Å": "C 1.36 2.31 1.49; C 1.36 2.18 2.97; C 6.78 7.05 1.49; C 6.78 6.98 2.97; C -1.37 3.90 1.34; C -1.52 3.95 2.83; C 4.03 8.60 1.34; C 3.85 8.67 2.83; C -1.30 8.60 1.34; C -1.13 8.66 2.83; C 4.09 3.90 1.34; C 4.24 3.95 2.83"}}, {"copies": 7, "per_nm²": 6.9, "each_further_copy_eV": {"rev-vdW-DF2": 1.07, "r²SCAN+rVV10": 1.25, "optB88-vdW": 1.09, "RPBE": 2.02, "range": "0.95 eV, 70% of their mean size (0.18 eV without RPBE)", "signs": "agree"}, "mean_of_all_copies_eV": {"rev-vdW-DF2": 0.94, "r²SCAN+rVV10": 1.08, "optB88-vdW": 0.97, "RPBE": 1.74}, "in_rev-vdW-DF2": {"copies_by_their_bonds": {"C to 3 Ru": 7}, "bonds_to_the_slab_Å": {"C–Ru": "2.01 to 2.06"}, "to_the_nearest_other_copy_Å": "3.14 to 3.16", "mean_bader_charge_e": -0.42, "work_function_eV": 3.89, "largest_move_of_a_slab_atom_Å": 0.15, "the_last_copy's_wavenumbers_cm-1": "177 190 249 338 365 424 944 956 1130 1317 1402 1403 2901 2961 2962", "structure_Å": "C -2.71 4.71 1.48; C -2.71 4.59 2.97; C 0.02 6.28 1.39; C 0.04 6.47 2.87; C -0.04 1.54 1.34; C -0.21 1.54 2.83; C 5.47 1.54 1.35; C 5.65 1.54 2.83; C -2.71 9.39 1.48; C -2.71 9.33 2.97; C 5.41 6.28 1.39; C 5.39 6.47 2.87; C 2.71 4.66 1.48; C 2.71 4.47 2.96"}}, {"copies": 8, "per_nm²": 7.9, "each_further_copy_eV": {"rev-vdW-DF2": 1.16, "r²SCAN+rVV10": 1.34, "optB88-vdW": 1.18, "RPBE": 2.19, "range": "1.03 eV, 70% of their mean size (0.18 eV without RPBE)", "signs": "agree"}, "mean_of_all_copies_eV": {"rev-vdW-DF2": 0.97, "r²SCAN+rVV10": 1.11, "optB88-vdW": 1.0, "RPBE": 1.79}, "in_rev-vdW-DF2": {"copies_by_their_bonds": {"C to 3 Ru": 8}, "bonds_to_the_slab_Å": {"C–Ru": "2.01 to 2.05"}, "to_the_nearest_other_copy_Å": "3.13", "mean_bader_charge_e": -0.41, "work_function_eV": 3.79, "largest_move_of_a_slab_atom_Å": 0.13, "the_last_copy's_wavenumbers_cm-1": "195 206 273 335 374 417 937 956 1130 1317 1403 1404 2913 2968 2976", "structure_Å": "C 9.49 2.36 1.48; C 9.49 2.23 2.96; C 4.07 2.36 1.48; C 4.07 2.22 2.96; C 6.78 3.92 1.39; C 6.77 4.05 2.87; C 1.36 8.61 1.39; C 1.36 8.74 2.87; C 1.36 3.92 1.39; C 1.36 4.05 2.87; C -1.35 7.05 1.48; C -1.35 6.92 2.96; C -4.06 8.61 1.39; C -4.06 8.74 2.87; C 4.07 7.05 1.48; C 4.07 6.93 2.96"}}, {"copies": 10, "per_nm²": 9.8, "each_further_copy_eV": {"rev-vdW-DF2": 2.23, "r²SCAN+rVV10": 2.3, "optB88-vdW": 2.29, "RPBE": 3.59, "range": "1.36 eV, 52% of their mean size (0.07 eV without RPBE)", "signs": "agree"}, "mean_of_all_copies_eV": {"rev-vdW-DF2": 1.22, "r²SCAN+rVV10": 1.35, "optB88-vdW": 1.25, "RPBE": 2.15}, "in_rev-vdW-DF2": {"copies_by_their_bonds": {"C to 3 Ru": 10}, "bonds_to_the_slab_Å": {"C–Ru": "1.99 to 2.11"}, "to_the_nearest_other_copy_Å": "2.91 to 2.98", "mean_bader_charge_e": -0.4, "work_function_eV": 3.59, "largest_move_of_a_slab_atom_Å": 0.3, "the_last_copy's_wavenumbers_cm-1": "294 344 345 423 451 471 945 967 1109 1329 1427 1438 2925 3042 3093", "structure_Å": "C 1.38 6.98 1.49; C 1.45 6.90 2.97; C 1.35 3.91 1.39; C 1.34 3.92 2.87; C 3.99 2.36 1.49; C 3.88 2.35 2.97; C 1.35 -0.63 1.49; C 1.30 -0.38 2.96; C -1.31 2.40 1.49; C -1.28 2.50 2.97; C -1.13 8.72 1.45; C -0.81 8.85 2.89; C 5.30 6.18 1.49; C 5.10 6.01 2.96; C 3.86 8.74 1.45; C 3.59 8.96 2.90; C -2.57 6.19 1.49; C -2.32 6.10 2.96; C 6.77 3.66 1.44; C 6.70 3.32 2.89"}}, {"copies": 11, "per_nm²": 10.8, "each_further_copy_eV": {"rev-vdW-DF2": 3.55, "r²SCAN+rVV10": 3.62, "optB88-vdW": 3.75, "RPBE": 5.18, "range": "1.63 eV, 40% of their mean size (0.20 eV without RPBE)", "signs": "agree"}, "mean_of_all_copies_eV": {"rev-vdW-DF2": 1.43, "r²SCAN+rVV10": 1.56, "optB88-vdW": 1.48, "RPBE": 2.43}, "in_rev-vdW-DF2": {"copies_by_their_bonds": {"C to 3 Ru": 11}, "bonds_to_the_slab_Å": {"C–Ru": "1.98 to 2.10"}, "to_the_nearest_other_copy_Å": "2.60 to 2.94", "mean_bader_charge_e": -0.39, "work_function_eV": 3.5, "largest_move_of_a_slab_atom_Å": 0.28, "the_last_copy's_wavenumbers_cm-1": "348 369 400 423 456 524 937 956 1102 1345 1445 1470 3100 3145 3163", "structure_Å": "C 1.35 6.99 1.52; C 1.29 6.88 3.00; C 1.49 3.93 1.40; C 1.61 3.93 2.89; C 4.06 2.34 1.51; C 4.09 2.35 3.01; C 1.35 -0.58 1.39; C 1.39 0.13 2.71; C 8.04 1.44 1.30; C 7.31 0.97 2.52; C -1.28 3.81 1.50; C -1.18 3.40 2.94; C -1.17 8.71 1.46; C -0.98 8.75 2.93; C 5.25 6.20 1.41; C 4.63 5.99 2.75; C 4.01 8.64 1.49; C 4.07 8.77 3.00; C -2.68 6.29 1.56; C -2.79 6.43 3.04; C 6.68 3.84 1.52; C 6.69 3.82 3.01"}}, {"copies": 12, "per_nm²": 11.8, "each_further_copy_eV": {"rev-vdW-DF2": 4.07, "r²SCAN+rVV10": 4.19, "optB88-vdW": 4.22, "RPBE": 5.51, "range": "1.44 eV, 32% of their mean size (0.15 eV without RPBE)", "signs": "agree"}, "mean_of_all_copies_eV": {"rev-vdW-DF2": 1.65, "r²SCAN+rVV10": 1.78, "optB88-vdW": 1.71, "RPBE": 2.69}, "in_rev-vdW-DF2": {"copies_by_their_bonds": {"C to 3 Ru": 12}, "bonds_to_the_slab_Å": {"C–Ru": "1.99 to 2.10"}, "to_the_nearest_other_copy_Å": "2.66 to 2.83", "mean_bader_charge_e": -0.38, "work_function_eV": 3.36, "largest_move_of_a_slab_atom_Å": 0.29, "the_last_copy's_wavenumbers_cm-1": "378 393 441 477 489 640 934 957 1126 1328 1447 1492 2999 3087 3285", "structure_Å": "C 0.11 1.57 1.52; C 0.37 1.67 2.98; C 6.65 3.85 1.53; C 6.51 3.84 3.02; C 1.55 4.03 1.41; C 1.73 4.23 2.87; C 7.97 1.48 1.39; C 7.32 1.15 2.69; C 1.30 7.02 1.48; C 1.18 7.01 2.96; C 3.94 8.54 1.53; C 3.80 8.54 3.02; C 5.25 6.18 1.40; C 4.61 5.84 2.69; C -4.04 8.61 1.49; C -4.17 8.46 2.95; C 4.01 2.33 1.48; C 3.89 2.31 2.96; C -1.16 8.72 1.41; C -0.98 8.93 2.87; C -2.60 6.26 1.52; C -2.34 6.36 2.98; C -1.33 3.92 1.49; C -1.46 3.77 2.95"}}, {"copies": 13, "per_nm²": 12.8, "each_further_copy_eV": {"rev-vdW-DF2": 5.53, "r²SCAN+rVV10": 5.77, "optB88-vdW": 5.52, "RPBE": 6.71, "range": "1.19 eV, 20% of their mean size (0.25 eV without RPBE)", "signs": "agree"}, "mean_of_all_copies_eV": {"rev-vdW-DF2": 1.95, "r²SCAN+rVV10": 2.08, "optB88-vdW": 2.0, "RPBE": 3.0}, "in_rev-vdW-DF2": {"copies_by_their_bonds": {"C to 3 Ru": 12, "C to 1 Ru": 1}, "bonds_to_the_slab_Å": {"C–Ru": "1.76 to 2.08"}, "to_the_nearest_other_copy_Å": "2.77 to 2.89", "mean_bader_charge_e": -0.37, "work_function_eV": 3.19, "largest_move_of_a_slab_atom_Å": 0.76, "the_last_copy_is_bonded": "C to 3 Ru", "the_last_copy's_wavenumbers_cm-1": "371 411 434 483 500 559 931 949 1122 1319 1460 1472 3088 3153 3186", "structure_Å": "C 6.87 2.43 1.56; C 6.83 2.60 3.03; C 0.06 1.49 1.37; C 0.36 1.31 2.80; C -2.80 6.25 1.36; C -3.11 6.08 2.79; C -0.02 6.35 1.42; C -0.21 6.42 2.89; C 1.45 3.89 1.42; C 1.59 4.01 2.89; C 8.27 0.01 1.49; C 8.55 0.15 2.94; C 5.34 4.81 1.49; C 5.08 4.98 2.93; C 3.95 2.38 1.56; C 3.82 2.27 3.04; C -2.77 9.26 1.49; C -2.79 8.95 2.94; C 5.42 7.82 2.51; C 5.42 7.82 4.08; C 2.75 6.34 1.36; C 2.76 6.70 2.79; C 0.03 9.27 1.56; C 0.19 9.21 3.03; C -1.42 3.85 1.42; C -1.39 3.66 2.89"}}], "denser_layers": "The search stopped once further copies bound over 3.5 eV more weakly than a lone one on PET-MAD. Beyond 12 in the cell further copies bind over 3.5 eV more weakly than a lone one in rev-vdW-DF2, so those rows are forced packings. A real layer may saturate well before that.", "whether_the_methods_agree_on_further_copies": {"margin_eV": 0.05, "on_each_member's_sign": {"agree": 10, "disagree": 0}, "on_each_pair's_order": {"agree": 43, "disagree": 0, "too_close_to_tell": 2}}, "run_times": ["a search for a fragment's layers with the learned potential PET-MAD (134 atoms): 2,382 s on 16 vCPUs (AMD EPYC).", "anneals by molecular dynamics, and relaxations with a learned potential, and not DFT, 10 runs (69 to 129 atoms): 71 to 155 s each on one shared H100.", "relaxations with a learned potential, and not DFT, 10 runs (69 to 129 atoms): 1 to 2 s each on one shared H100.", "rev-vdW-DF2 relaxation of a slab in our DFT code, 37 runs (64 to 129 atoms): 29 to 333 s each on 16 vCPUs (AMD EPYC, Intel Xeon).", "rev-vdW-DF2 single point on a slab in our DFT code, with a search for lower electronic states, 12 runs (64 to 129 atoms): 18 to 337 s each on 16 vCPUs (AMD EPYC).", "r²SCAN+rVV10 single point on a slab in our DFT code, with a search for lower electronic states, 11 runs (64 to 129 atoms): 115 to 178 s each on 16 vCPUs (AMD EPYC).", "optB88-vdW single point on a slab in our DFT code, with a search for lower electronic states, 11 runs (64 to 129 atoms): 35 to 69 s each on 16 vCPUs (AMD EPYC).", "RPBE single point on a slab in our DFT code, with a search for lower electronic states, 11 runs (64 to 129 atoms): 31 to 55 s each on 16 vCPUs (AMD EPYC).", "rev-vdW-DF2 force constants of an adsorbate by finite differences in our DFT code, 10 runs (69 to 129 atoms): 353 to 533 s each on 16 vCPUs (AMD EPYC)."]}